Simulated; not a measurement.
{"formula": "CaIr4Si2", "space_group": "P4_2/mnm", "property": "relaxed structure and formation energy", "method": {"name": "r²SCAN", "program": "our DFT code", "known_error": "On alloys and other crystals with few anions or none in our tests, it missed measured formation enthalpies by 0.05 eV per atom and volumes by 1.5% on average. Its competing phases and elements may have used any of our builds. Put on one zero, their energies agreed within 0.13 meV per atom in nine of ten, but about one magnetic run in fifty ended in another state."}, "notes": ["A learned potential took the relaxation's first steps, and DFT finished it. No distortion of lower symmetry was looked for, except any that an order of spins or orbitals brings, so the crystal may be unstable against one.", "The values with spin–orbit coupling rest on a further run, with no atom moved. All the others leave it out. In our tests on six compounds, our DFT code and VASP differed by 0.01 eV per atom on average in the coupling's effect on the formation energy.", "The hull is built from a list of measured and predicted phases of these elements, in the same method. Most of those were relaxed by a learned potential and then loosely by DFT, which in a few left the potential's cell as it was.", "In our tests the cohesive energies of 22 transition metals missed by 0.4 eV per atom on average, and a compound carries its elements' errors in proportion.", "The states at the Fermi level are averaged over about 0.1 eV.", "The formation energy is relative to fcc Ca, fcc Ir and diamond Si.", "Our list of phases has no other structure of this formula, so none was compared."], "structure": {"cell": {"a": 7.583, "c": 3.822}, "sites": [["Ca", "2a", 0, 0, 0], ["Ir", "8i", 0.163, 0.5748, 0], ["Si", "4f", 0.2724, 0.2724, 0]], "relaxed_in": "r²SCAN", "before_relaxation": {"source": "a calculated one from the Alexandria database", "space_group": "P4_2/mnm", "cell": {"a": 7.632, "c": 3.854}, "sites": [["Ca", "2a", 0, 0, 0], ["Ir", "8i", 0.1632, 0.5754, 0], ["Si", "4f", 0.2724, 0.2724, 0]]}}, "values": {"formation_energy_eV_per_atom": -0.711, "energy_above_hull_meV_per_atom": 91, "cohesive_energy_eV_per_atom": 6.41, "band_gap_eV": 0.0, "states_at_fermi_level_per_eV_per_atom": 0.53, "unenhanced_sommerfeld_coefficient_mJ_per_K2_per_mol_of_atoms": 1.24, "density_g_per_cm3": 13.07, "volume_Å3_per_atom": 15.7, "magnetic_order": "none", "formation_energy_with_spin_orbit_eV_per_atom": -0.699, "band_gap_with_spin_orbit_eV": 0.0, "states_at_fermi_level_with_spin_orbit_per_eV_per_atom": 0.56, "dimensions_of_bonding": 3, "is_polar": false, "nearest_neighbours_Å": {"Ir–Si": 2.44, "Ca–Si": 2.92}, "neighbours": {"Ca": "6 Si (2 at 2.92 and 4 at 3.10 Å) and 12 Ir (8 at 3.24 and 4 at 3.45 Å)", "Ir": "3 Si (1 at 2.44 and 2 at 2.48 Å), 6 Ir (4 at 2.71, 1 at 2.72 and 1 at 2.81 Å) and 3 Ca (2 at 3.24 and 1 at 3.45 Å)", "Si": "6 Ir (2 at 2.44 and 4 at 2.48 Å) and 3 Ca (1 at 2.92 and 2 at 3.10 Å)"}, "shortest_distances_of_other_pairs_Å": {"Ca–Ca": 3.82, "Si–Si": 3.82}, "lowest_mixture_of_other_formulas": [{"formula": "Ca5Ir19Si12", "space_group": "P-62m", "share_of_atoms": 0.857, "formation_energy_eV_per_atom": -0.89, "structure_is_by_analogy": true}, {"formula": "CaIr2", "space_group": "P6_3/mmc", "share_of_atoms": 0.071, "formation_energy_eV_per_atom": -0.545, "structure_is_by_analogy": true}, {"formula": "Ir", "share_of_atoms": 0.071}], "energy_above_that_mixture_meV_per_atom": 91}, "notes_on_the_results": {"notes": ["No lower state came from starting with parallel spins."]}, "run_times": {"relaxation_and_ground_state": ["The learned potential PET-MAD, first guess at the structure, which DFT may not use (14 atoms): 11 s on 4 vCPUs (Intel Xeon).", "Our DFT code, r²SCAN single point, 5 runs (14 atoms): from 12 s (160 k-points, light settings) to 27 s (400 k-points) on 4 vCPUs, summing to 93 s.", "Our DFT code, r²SCAN relaxation, 2 runs (14 atoms): 12 s (180 k-points, 6 steps) and 16 s (400 k-points, 4 steps) on 16 vCPUs (Intel Xeon).", "Our DFT code, r²SCAN single point with band energies (14 atoms, 192 k-points, bands at 106 k-points): 18 s on 16 vCPUs (Intel Xeon).", "Our DFT code, r²SCAN single point with density of states (14 atoms, 108 k-points, 864-point k-mesh for the density of states): 13 s on 16 vCPUs (Intel Xeon).", "Our DFT code, r²SCAN+SOC single point with density of states (14 atoms, 108 k-points, 864-point k-mesh for the density of states): 34 s on 16 vCPUs (Intel Xeon).", "Together these used 32 vCPU-minutes."]}}